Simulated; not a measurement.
{"formula": "La2SnSe4", "space_group": "C2/m", "property": "orbital make-up of the electronic states", "method": {"name": "r²SCAN+rVV10, with Löwdin's projections of the states", "program": "our DFT code", "known_error": "In our tests on 61 crystals, our DFT code and VASP agreed within 0.05 eV on a centre and 1 point on a share nine times in ten, but another choice of orbitals often changes a share by 10 to 60% of itself, and typically moves a centre by 0.1 eV, or by 0.3 for an early metal's d and 0.7 for a metal's p."}, "notes": ["Our DFT code projects the states on free atoms' orbitals, made orthogonal by Löwdin's method, and our own script averages over energy, so counts and shares are approximate.", "A shell's centre is the mean energy of the middle 80% of its filled states, over all its element's atoms, and its marks are the means around their 10% and 90% points. Its count includes its share of the bonds, so a formally empty shell has one too.", "Energies are from the valence-band top, and states are counted down to −12 eV, or −17 for La 5d, Sn 5s, Sn 5p and Se 4p. A shell may have gaps between its marks, so its centre is a mean and needn't be a level. Weight in a distant band can pull a mark far out, and the centre too.", "The shares of the highest filled and the lowest empty state are means over any states that are degenerate with them. Those within 0.3 eV can differ, since a flatter band nearby can outweigh that state.", "The rest of the states lies in shells that aren't named, such as most elements' outer s, or in no orbital, as between the atoms. Most metals' empty p shells aren't projected on, so their neighbours' counts and shares take in part of that weight.", "The d shell of La is wide enough to take in part of the neighbours' states, so its weight in the filled states can be too high.", "The f shell of La is empty in the free atom, so its count is mixed in from other states, and its weight in the filled states depends much on the projection.", "r²SCAN puts the empty f levels of La too low, so their share of the lowest empty states can be too high.", "These states are calculated without spin–orbit coupling, which would split Se 4p and Sn 5p.", "The remaining notes are on the crystal's structure and ground state.", "The gap in r²SCAN+rVV10 is typically 20 to 30% too narrow, by our tests."], "structure": {"cell": {"a": 15.11, "b": 4.352, "c": 7.679, "beta": 117.2}, "sites": [["La", "4i", 0.2826, 0, 0.2888], ["Sn", "2a", 0, 0, 0], ["Se", "4i", 0.1224, 0, 0.4307], ["Se", "4i", 0.3574, 0, 0.99]], "relaxed_in": "r²SCAN+rVV10", "starting_structure": "a calculated one from the Alexandria database"}, "values": {"filled_shells": {"La 5d": {"electrons_per_atom": 1.7, "centre_eV": null, "lower_mark_eV": null, "upper_mark_eV": -1.2}, "La 4f": {"electrons_per_atom": 0.2, "centre_eV": -1.53, "lower_mark_eV": -3.1, "upper_mark_eV": -0.5}, "Sn 5s": {"electrons_per_atom": 1.9, "centre_eV": -5.39, "lower_mark_eV": -8.1, "upper_mark_eV": -0.4}, "Sn 5p": {"electrons_per_atom": 1.6, "centre_eV": null, "lower_mark_eV": null, "upper_mark_eV": -2.2}, "Se 4p": {"electrons_per_atom": 4.6, "centre_eV": -2.16, "lower_mark_eV": -3.8, "upper_mark_eV": -1.0}}, "shares_within_0.3_eV_of_the_valence_band_top_percent": {"Se 4p": 59, "Sn 5s": 23, "La 5d": 10, "La 4f": 4, "Sn 5p": 1, "the rest": 4}, "shares_within_0.3_eV_of_the_conduction_band_bottom_percent": {"La 5d": 59, "Sn 5p": 21, "Se 4p": 8, "La 4f": 6, "the rest": 6}, "shares_of_the_highest_filled_state_percent": {"Se 4p": 61, "Sn 5s": 19, "La 5d": 9, "La 4f": 8, "the rest": 3}, "shares_of_the_lowest_empty_state_percent": {"La 5d": 66, "Sn 5p": 24, "Se 4p": 3, "La 4f": 2, "the rest": 5}}, "ground_state": {"method": "r²SCAN+rVV10", "program": "our DFT code", "energy_above_hull_meV_per_atom": 146, "magnetic_order": "none"}, "notes_on_the_results": {"notes": ["Part of La 5d lies far down, among the s bands, which pull its lower mark down to −11.2 eV, and can pull its centre too, which comes out at −3.18 eV, so neither is given as a value.", "Part of Sn 5p lies far down, among the s bands, which pull its lower mark down to −11.8 eV, and can pull its centre too, which comes out at −4.01 eV, so neither is given as a value.", "The remaining notes are on the crystal's structure and ground state.", "Another structure of this formula, one built by analogy in space group I-42d, lies 106 meV per atom below the crystal."]}, "run_times": {"this_property": ["Our DFT code, r²SCAN+rVV10 single point with density of states (7 atoms, 144 k-points, 1,568-point k-mesh for the density of states): 35 s on 16 vCPUs (AMD EPYC)."]}}